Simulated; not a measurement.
{"formula": "Fr2SiCl6", "space_group": "Fm-3m", "property": "relaxed structure and formation energy", "method": {"name": "r²SCAN+rVV10", "program": "dft", "known_error": "On compounds with a large volume per atom in our tests, it missed measured formation enthalpies by 0.06 eV per atom and volumes by 1.7% on average."}, "notes": ["A learned potential took the relaxation's first steps, and DFT finished it. No distortion of lower symmetry was looked for, except any that an order of spins or orbitals brings, so the crystal may be unstable against one.", "The values with spin–orbit coupling rest on a further run, with no atom moved. All the others leave it out.", "The hull is built from a list of measured and predicted phases of these elements, in the same method. Most of those were relaxed by a learned potential and then loosely by DFT, which in a few left the potential's cell as it was.", "Our list of phases has no other structure of this formula, so none was compared.", "Nearly all the compounds of Fr from which the hull is built are copies of like elements' compounds, so a missing competing phase is likelier than usual.", "Francium has no stable isotope, so this crystal is radioactive.", "The gap of a halide in r²SCAN+rVV10 is typically 25 to 35% too narrow, by our tests."], "structure": {"cell": {"a": 10.273}, "sites": [["Fr", "8c", 0.25, 0.25, 0.25], ["Si", "4a", 0, 0, 0], ["Cl", "24e", 0.2173, 0, 0]], "relaxed_in": "r²SCAN+rVV10", "before_relaxation": {"source": "a guess, made by putting other elements into another crystal's structure, with its cell estimated from like compounds, by learned potentials and a fit to DFT's volumes", "space_group": "Fm-3m", "cell": {"a": 10.394}, "sites": [["Fr", "8c", 0.25, 0.25, 0.25], ["Si", "4a", 0, 0, 0], ["Cl", "24e", 0.2173, 0, 0]]}}, "values": {"formation_energy_eV_per_atom": -1.852, "energy_above_hull_meV_per_atom": 0, "band_gap_eV": 3.78, "gap_is_direct": true, "least_direct_gap_eV": 3.78, "density_g_per_cm3": 4.21, "volume_Å3_per_atom": 30.11, "magnetic_order": "none", "formation_energy_with_spin_orbit_eV_per_atom": -1.852, "band_gap_with_spin_orbit_eV": 3.76, "least_direct_gap_with_spin_orbit_eV": 3.76, "dimensions_of_bonding": 3, "is_polar": false, "nearest_neighbours_Å": {"Si–Cl": 2.23, "Fr–Cl": 3.65}, "neighbours": {"Fr": "12 Cl at 3.65 Å [FrCl₁₂ cuboctahedron]", "Si": "6 Cl at 2.23 Å [SiCl₆ octahedron]", "Cl": "1 Si at 2.23 Å and 4 Fr at 3.65 Å"}, "lowest_mixture_of_other_formulas": [{"formula": "SiCl4", "space_group": "P2_1/c", "share_of_atoms": 0.556, "formation_energy_eV_per_atom": -1.5, "structure_is_from": "the Materials Project"}, {"formula": "FrCl", "space_group": "Pm-3m", "share_of_atoms": 0.444, "formation_energy_eV_per_atom": -2.266, "structure_is_by_analogy": true}], "energy_above_that_mixture_meV_per_atom": -12}, "notes_on_the_results": {"notes": ["The formation energy is relative to bcc Fr (a calculated form, as the solid has never been made), diamond Si and Cl₂ molecules.", "The relaxed crystal is itself among the listed phases, one built by analogy with a form of Cs₂GeCl₆.", "No moments survive from a start with parallel spins.", "The band gap is direct, at Γ."]}, "run_times": {"relaxation_and_ground_state": ["The learned potential PET-MAD, first guess at the structure, which DFT may not use (9 atoms): 11 s on 4 vCPUs (Intel Xeon).", "r²SCAN+rVV10 single point, 3 runs (9 atoms): from 11 s (3×3×3 k-mesh) to 44 s (4×4×4 k-mesh, spin-polarised) on 4 vCPUs, summing to 73 s.", "r²SCAN+rVV10 relaxation (9 atoms, 4×4×4 k-mesh, 4 steps): 34 s on 4 vCPUs (AMD EPYC).", "r²SCAN+rVV10 single point with band energies, 2 runs (9 atoms, 4×4×4 k-mesh): 13 s (bands at 2 k-points) and 14 s (bands at 20 k-points) on 4 vCPUs (AMD EPYC).", "r²SCAN+rVV10+SOC single point with band energies (9 atoms, 3×3×3 k-mesh, bands at 7 k-points): 21 s on 16 vCPUs (AMD EPYC).", "Together these used 15 vCPU-minutes."]}}